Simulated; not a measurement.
{"stack_from_the_bottom_up": "Ru(0001) | Al4Ca(100)", "subject": "The electrical resistance and the adhesion of a clean, sharp join of two conductors, as at the floor of a via in a chip's wiring.", "series": ["Sharp joins with Ru(0001) (what changes is the other conductor, and with it the match of the lattices)", "Sharp joins with Al4Ca(100) (what changes is the other conductor, and with it the match of the lattices)"], "method": {"structure": "Plane-wave PAW r²SCAN in our DFT code, at 0 K, with a smooth cutoff centred on 450 eV and no spin–orbit coupling. The slab has 250 atoms and 189 Å², with vacuum beyond it and a dipole correction. Its crystals share one plane lattice, at which each bulk was relaxed along the normal. Each lead's outer planes keep that bulk's spacing, and the upper ones move as one block. The rest was relaxed with 6 k-points in the plane and 0.2 eV of Gaussian smearing, without spin.", "search": "The learned potentials PET-MAD-XS and PET-MAD proposed forms, in 720 relaxations and short anneals. Those varied each crystal's translation and twin, and the number of each lead's atoms at its face (by whole formula units), which come from or go to its bulk. 2 of 2 independent searches ended within 0.01 J/m² of PET-MAD's lowest. r²SCAN relaxed 8 forms, and the lowest that kept both leads' crystals whole is given, whose start PET-MAD had put 0.02 J/m² over its own. The faces, their terminations and orientation, and the repeat were chosen, and not searched. The interfaces were kept sharp, so mixing and reaction weren't tried.", "resistance": "Landauer transmission at zero bias between two semi-infinite perfect crystals, from plane-wave PAW DFT in our DFT code, in r²SCAN, PBEsol and LAK (the meta-GGA of Lebeda, Aschebrock and Kümmel), all on one structure. The junction's potential comes from a slab of 495 atoms, with about 15 Å or more of each crystal, k-points that span 38 Å or more, a Gaussian smearing of 0.1 eV and no search for lower electronic states. Each crystal's potential comes from a bulk run of its own. The plane waves fade out smoothly around 450 eV in r²SCAN, 360 eV in PBEsol and 570 eV in LAK. The conductance per area, G, is averaged over the electrons' energies at 300 K, with the atoms at rest, and is summed over 32 inequivalent k-points in r²SCAN, on a fixed mesh of 10×6. With G₁ and G₂ the perfect crystals' ballistic conductances, the specific resistance is 1/G − (1/G₁ + 1/G₂)/2, a formula that takes the arriving electrons' directions to be randomised. 1 fΩ m² is 10⁻¹⁵ Ω m².", "adhesion": "The work of adhesion parts two materials. A bare lead is left with a perfect, pure face, for which any atoms come from or go to its bulk. Each half keeps the stack's plane lattice, and was shaken and relaxed by r²SCAN, with no search for reconstructions. The energies are single points with 10 k-points and 0.15 eV of smearing, extrapolated to none, each with a search for lower electronic states, which tries other magnetic orders in r²SCAN only. PBEsol and RPBE use r²SCAN's structures, scaled evenly to their own mean volume of the two leads."}, "checks_and_errors": {"resistance": "This method missed its lab check. On sharp joins of 27 pairs of elemental metals, the main method differed from the resistances measured in cold, mostly sputtered multilayers by a factor of 1.8 on average, with 16 too high, and several off by over threefold. A magnet counted by a quarter of the sum of its two spins' resistances. Without the 4 pairs that mix most in those samples the mean factor was 1.6. Where two pairs' measurements differ by over 75%, it ordered them rightly 83% of the time. Through a layer of h-BN it was many orders of magnitude under the one measurement, whose transferred sheet may not have been in clean contact. We found no usable measurement for a conducting liner, a residue or a compound's join. As a second code, SIESTA with TBtrans repeated 88 of our smaller junctions in PBEsol, on the same structures and by the same formula. Of those, 53 had a liner or residue, and 81 were drawn at random. It gave no result on 2 more. It hadn't finished 2 more. Our DFT code's whole resistance differed from SIESTA's by a median 1.9%, and by at most 17%.", "adhesion": "Works of adhesion missed our lab check, on 12 similar pairs, nearly all with Cu. Clean cells at 0 K differed from the measurements, most of which were made hot, by 99% of their size on average (10 too high).", "our_tests_of_these_stacks": "In 12 stacks, longer leads with refined k-points moved the resistance by under 4%, but by 9% through graphene. In eight, denser k-points moved the work by under 1%. Relaxing 4 Å more of each lead moved the work by up to 3%, and the resistance by up to 4% in six joins and by 5, 9 and 21% through three crystalline films. In 12 joins drawn at random, a search of twice the effort from another seed found a form over 0.01 J/m² lower once, by 0.02 J/m². Another orientation can change both values far more. ", "limits": "A real join is often rough, mixed or contaminated. A small repeat has no widely spaced misfit dislocations, and fixes the crystals' orientation and strain."}, "layers_in_r²SCAN": {"lower Ru": {"crystal": "hcp", "surface_cells": 29, "principal_strains_in_the_plane_percent": [2.2, 0.6], "strain_along_the_normal_percent": -0.7}, "upper Al4Ca": {"crystal": "space group I4/mmm", "surface_cells": 4, "principal_strains_in_the_plane_percent": [-0.6, -2.1], "strain_along_the_normal_percent": 1.6, "least_angle_between_its_closest_rows_and_those_of_the_crystal_below_deg": 9}, "atoms_added_to_the_lower_and_the_upper_lead's_perfect_face": [0, 5]}, "resistance": {"by_method": {"r²SCAN": {"specific_resistance_fOhm_m2": 2.7, "conductance_per_fOhm_m2": 0.2399, "perfect_crystal's_ballistic_conductance_per_fOhm_m2": {"lower Ru": 1.67, "upper Al4Ca": 0.429}, "percent_of_channels_reflected": {"lower Ru": 85.6, "upper Al4Ca": 44.1}, "percent_that_must_reflect_for_want_of_a_channel_at_the_same_wavevector_of_this_cell": {"lower Ru": 74.0, "upper Al4Ca": 0.0}, "change_in_the_resistance_on_every_other_k_point_percent": -1.1}, "PBEsol": {"specific_resistance_fOhm_m2": 2.58, "conductance_per_fOhm_m2": 0.251, "perfect_crystal's_ballistic_conductance_per_fOhm_m2": {"lower Ru": 1.66, "upper Al4Ca": 0.453}, "percent_of_channels_reflected": {"lower Ru": 84.8, "upper Al4Ca": 44.6}, "percent_that_must_reflect_for_want_of_a_channel_at_the_same_wavevector_of_this_cell": {"lower Ru": 73.0, "upper Al4Ca": 0.0}, "change_in_the_resistance_on_every_other_k_point_percent": -1.0}, "LAK": {"specific_resistance_fOhm_m2": 2.78, "conductance_per_fOhm_m2": 0.2343, "perfect_crystal's_ballistic_conductance_per_fOhm_m2": {"lower Ru": 1.67, "upper Al4Ca": 0.422}, "percent_of_channels_reflected": {"lower Ru": 86.0, "upper Al4Ca": 44.5}, "percent_that_must_reflect_for_want_of_a_channel_at_the_same_wavevector_of_this_cell": {"lower Ru": 75.0, "upper Al4Ca": 0.0}, "change_in_the_resistance_on_every_other_k_point_percent": -1.5}}, "range_across_methods_as_percent_of_their_mean": 7.6, "what_it_adds_to_a_via_of_10_by_10_nm_in_r²SCAN_ohm": 27.0, "specific_resistance_if_the_join_scattered_every_electron_at_random_from_r²SCAN's_leads_fOhm_m2": 1.46}, "adhesion": {"lower Ru | upper Al4Ca": {"work_of_adhesion_J_m2": {"r²SCAN": 3.4, "PBEsol": 3.65, "RPBE": 2.86}, "work_functions_of_the_parted_faces_in_r²SCAN_eV": {"lower half": 4.9, "upper half": 3.9}}}, "other_low_forms": [{"r²SCAN_energy_over_the_given_form_J_m2": 0.02, "r²SCAN_specific_resistance_fOhm_m2": 2.66}], "with_copper_for_comparison": {"Cu(111) | Ru(0001)": {"specific_resistance_fOhm_m2": {"r²SCAN": 1.05, "PBEsol": 1.06, "LAK": 1.04}, "work_of_adhesion_J_m2": {"r²SCAN": 3.33, "PBEsol": 3.56, "RPBE": 2.57}}, "Cu(111) | Al4Ca(100)": {"specific_resistance_fOhm_m2": {"r²SCAN": 2.42, "PBEsol": 2.18, "LAK": 2.58}, "work_of_adhesion_J_m2": {"r²SCAN": 2.21, "PBEsol": 2.37, "RPBE": 1.7}}}, "bonds_and_charges_in_r²SCAN": {"lower Ru | upper Al4Ca": {"about": "The upper Al4Ca's first layer here also takes in atoms from beneath its outermost ones, and the spacing counts from the mean height of them all.", "their_ranges_of_heights_A": [0.19, 1.15], "pairs_of_the_two_materials": {"Ru-Al": {"shortest_A": 2.41, "within_3.19_A": {"per_nm2": 31.8, "mean_A": 2.58}}, "Ru-Ca": {"shortest_A": 2.84, "within_3.48_A": {"per_nm2": 7.4, "mean_A": 3.14}}}, "atoms_at_the_interface": {"lower Ru": {"Ru": {"atoms": 29}}, "upper Al4Ca": {"Ca": {"atoms": 5}, "Al": {"atoms": 20}}}}, "the leads' deeper relaxed planes": {"lower Ru": {"Ru": {"atoms": 58}}, "upper Al4Ca": {"Ca": {"atoms": 8}, "Al": {"atoms": 32}}}}, "structure": {"about": "The relaxed slab. Its first 58 atoms and its next 40 are perfect crystal, which the lower and the upper lead continue.", "cell_A": [[11.8944, 0.0, 0.0], [5.5084, 15.8721, 0.0], [0.0, 0.0, 33.0]], "atoms_A": [["Ru", 0.001, 0.002, 8.615], ["Ru", 8.001, 14.78, 8.615], ["Ru", 10.492, 13.685, 8.615], ["Ru", 12.983, 12.591, 8.615], ["Ru", 15.474, 11.496, 8.615], ["Ru", 6.071, 10.401, 8.615], ["Ru", 8.562, 9.307, 8.615], ["Ru", 11.053, 8.212, 8.615], ["Ru", 13.544, 7.117, 8.615], ["Ru", 4.141, 6.023, 8.615], ["Ru", 6.632, 4.928, 8.615], ["Ru", 9.123, 3.833, 8.615], ["Ru", 11.615, 2.739, 8.615], ["Ru", 2.211, 1.644, 8.615], ["Ru", 4.703, 0.55, 8.615], ["Ru", 12.702, 15.327, 8.615], ["Ru", 15.193, 14.232, 8.615], ["Ru", 5.79, 13.138, 8.615], ["Ru", 8.281, 12.043, 8.615], ["Ru", 10.772, 10.949, 8.615], ["Ru", 13.264, 9.854, 8.615], ["Ru", 3.86, 8.759, 8.615], ["Ru", 6.352, 7.665, 8.615], ["Ru", 8.843, 6.57, 8.615], ["Ru", 11.334, 5.475, 8.615], ["Ru", 1.931, 4.381, 8.615], ["Ru", 4.422, 3.286, 8.615], ["Ru", 6.913, 2.192, 8.615], ["Ru", 9.404, 1.097, 8.615], ["Ru", 15.835, 15.687, 6.5], ["Ru", 6.431, 14.593, 6.5], ["Ru", 8.922, 13.498, 6.5], ["Ru", 11.414, 12.404, 6.5], ["Ru", 13.905, 11.309, 6.5], ["Ru", 4.502, 10.214, 6.5], ["Ru", 6.993, 9.12, 6.5], ["Ru", 9.484, 8.025, 6.5], ["Ru", 11.975, 6.93, 6.5], ["Ru", 2.572, 5.836, 6.5], ["Ru", 5.063, 4.741, 6.5], ["Ru", 7.554, 3.646, 6.5], ["Ru", 10.045, 2.552, 6.5], ["Ru", 0.642, 1.457, 6.5], ["Ru", 3.133, 0.363, 6.5], ["Ru", 11.133, 15.14, 6.5], ["Ru", 13.624, 14.045, 6.5], ["Ru", 16.115, 12.951, 6.5], ["Ru", 6.712, 11.856, 6.5], ["Ru", 9.203, 10.762, 6.5], ["Ru", 11.694, 9.667, 6.5], ["Ru", 14.186, 8.572, 6.5], ["Ru", 4.782, 7.478, 6.5], ["Ru", 7.274, 6.383, 6.5], ["Ru", 9.765, 5.288, 6.5], ["Ru", 12.256, 4.194, 6.5], ["Ru", 2.853, 3.099, 6.5], ["Ru", 5.344, 2.005, 6.5], ["Ru", 7.835, 0.91, 6.5], ["Ca", 15.917, 12.897, 24.03], ["Ca", 8.812, 0.993, 24.03], ["Ca", 7.216, 4.961, 24.03], ["Ca", 5.619, 8.929, 24.03], ["Al", 7.38, 11.866, 24.03], ["Al", 5.784, 15.834, 24.03], ["Al", 10.573, 3.93, 24.03], ["Al", 8.977, 7.898, 24.03], ["Al", 8.004, 14.409, 24.03], ["Al", 0.899, 2.504, 24.03], ["Al", 11.197, 6.473, 24.03], ["Al", 9.6, 10.441, 24.03], ["Al", 10.34, 15.354, 24.03], ["Al", 3.235, 3.45, 24.03], ["Al", 13.533, 7.418, 24.03], ["Al", 11.936, 11.386, 24.03], ["Al", 12.56, 13.929, 24.03], ["Al", 5.455, 2.025, 24.03], ["Al", 3.858, 5.993, 24.03], ["Al", 14.156, 9.961, 24.03], ["Ca", 9.97, 12.897, 26.231], ["Ca", 2.865, 0.993, 26.231], ["Ca", 13.163, 4.961, 26.231], ["Ca", 11.566, 8.929, 26.231], ["Al", 13.327, 11.866, 26.231], ["Al", 11.731, 15.834, 26.231], ["Al", 4.626, 3.93, 26.231], ["Al", 3.029, 7.898, 26.231], ["Al", 13.951, 14.409, 26.231], ["Al", 6.846, 2.504, 26.231], ["Al", 5.25, 6.473, 26.231], ["Al", 3.653, 10.441, 26.231], ["Al", 16.287, 15.354, 26.231], ["Al", 9.182, 3.45, 26.231], ["Al", 7.585, 7.418, 26.231], ["Al", 5.989, 11.386, 26.231], ["Al", 6.613, 13.929, 26.231], ["Al", 11.402, 2.025, 26.231], ["Al", 9.806, 5.993, 26.231], ["Al", 8.209, 9.961, 26.231], ["Ru", 15.81, 15.636, 14.922], ["Ru", 6.388, 14.567, 14.94], ["Ru", 8.965, 13.446, 14.854], ["Ru", 11.403, 12.375, 14.89], ["Ru", 13.927, 11.272, 14.877], ["Ru", 4.542, 10.224, 14.876], ["Ru", 7.022, 9.152, 14.921], ["Ru", 9.528, 8.069, 14.995], ["Ru", 11.985, 6.986, 14.914], ["Ru", 2.587, 5.817, 14.961], ["Ru", 5.039, 4.753, 14.965], ["Ru", 7.558, 3.614, 14.947], ["Ru", 10.029, 2.558, 14.968], ["Ru", 0.649, 1.449, 15.016], ["Ru", 3.125, 0.354, 14.952], ["Ru", 11.15, 15.061, 14.9], ["Ru", 13.624, 13.994, 14.942], ["Ru", 16.119, 12.886, 14.895], ["Ru", 6.764, 11.867, 14.934], ["Ru", 9.277, 10.803, 14.921], ["Ru", 11.73, 9.705, 14.838], ["Ru", 14.193, 8.653, 14.835], ["Ru", 4.761, 7.537, 14.921], ["Ru", 7.27, 6.435, 14.934], ["Ru", 9.706, 5.301, 14.968], ["Ru", 12.254, 4.196, 15.027], ["Ru", 2.816, 3.101, 15.007], ["Ru", 5.322, 2.009, 15.023], ["Ru", 7.792, 0.88, 14.935], ["Ru", 11.889, 0.021, 12.861], ["Ru", 8.003, 14.781, 12.845], ["Ru", 10.504, 13.68, 12.806], ["Ru", 12.99, 12.579, 12.807], ["Ru", 15.488, 11.492, 12.795], ["Ru", 6.088, 10.413, 12.833], ["Ru", 8.592, 9.307, 12.845], ["Ru", 11.054, 8.214, 12.85], ["Ru", 13.561, 7.102, 12.844], ["Ru", 4.147, 6.031, 12.856], ["Ru", 6.629, 4.925, 12.864], ["Ru", 9.122, 3.83, 12.86], ["Ru", 11.617, 2.739, 12.889], ["Ru", 2.207, 1.653, 12.888], ["Ru", 4.702, 0.544, 12.868], ["Ru", 12.713, 15.317, 12.827], ["Ru", 15.196, 14.208, 12.836], ["Ru", 5.79, 13.123, 12.846], ["Ru", 8.292, 12.032, 12.812], ["Ru", 10.779, 10.945, 12.815], ["Ru", 13.257, 9.861, 12.79], ["Ru", 3.877, 8.766, 12.803], ["Ru", 6.347, 7.671, 12.84], ["Ru", 8.846, 6.594, 12.861], ["Ru", 11.334, 5.464, 12.871], ["Ru", 1.918, 4.367, 12.892], ["Ru", 4.395, 3.275, 12.89], ["Ru", 6.889, 2.186, 12.856], ["Ru", 9.386, 1.095, 12.86], ["Ru", 15.835, 15.694, 10.736], ["Ru", 6.428, 14.599, 10.744], ["Ru", 8.92, 13.505, 10.724], ["Ru", 11.419, 12.402, 10.718], ["Ru", 13.911, 11.313, 10.714], ["Ru", 4.514, 10.214, 10.715], ["Ru", 7.004, 9.119, 10.734], ["Ru", 9.487, 8.021, 10.732], ["Ru", 11.977, 6.921, 10.739], ["Ru", 2.575, 5.821, 10.744], ["Ru", 5.062, 4.733, 10.749], ["Ru", 7.554, 3.645, 10.74], ["Ru", 10.053, 2.555, 10.743], ["Ru", 0.646, 1.466, 10.749], ["Ru", 3.134, 0.373, 10.746], ["Ru", 11.133, 15.149, 10.727], ["Ru", 13.626, 14.046, 10.727], ["Ru", 16.123, 12.955, 10.716], ["Ru", 6.715, 11.861, 10.719], ["Ru", 9.202, 10.753, 10.723], ["Ru", 11.69, 9.656, 10.707], ["Ru", 14.188, 8.559, 10.723], ["Ru", 4.785, 7.47, 10.719], ["Ru", 7.277, 6.381, 10.737], ["Ru", 9.766, 5.289, 10.745], ["Ru", 12.258, 4.191, 10.751], ["Ru", 2.851, 3.099, 10.752], ["Ru", 5.336, 2.007, 10.75], ["Ru", 7.833, 0.916, 10.733], ["Ca", 9.961, 12.62, 17.551], ["Ca", 2.353, 1.374, 17.822], ["Ca", 1.691, 4.73, 17.909], ["Ca", 11.427, 8.976, 17.618], ["Al", 12.671, 15.113, 17.005], ["Al", 4.795, 0.328, 16.883], ["Al", 4.416, 3.397, 17.065], ["Al", 13.644, 7.324, 16.764], ["Al", 15.143, 13.991, 16.966], ["Al", 6.922, 2.182, 17.081], ["Al", 6.245, 7.838, 16.953], ["Al", 12.922, 12.276, 16.939], ["Al", 17.278, 15.763, 17.009], ["Al", 9.096, 3.854, 17.079], ["Al", 8.736, 6.711, 17.042], ["Al", 5.739, 13.038, 16.993], ["Al", 7.985, 14.585, 16.788], ["Al", 11.571, 2.705, 17.053], ["Al", 11.171, 5.72, 16.899], ["Al", 6.096, 10.467, 16.959], ["Ca", 15.916, 12.859, 19.848], ["Ca", 8.749, 0.973, 19.829], ["Ca", 7.247, 4.936, 19.835], ["Ca", 5.631, 8.924, 19.892], ["Al", 7.111, 11.793, 19.256], ["Al", 0.214, 0.048, 19.702], ["Al", 10.475, 4.002, 19.475], ["Al", 8.939, 7.835, 19.509], ["Al", 7.878, 14.346, 19.422], ["Al", 12.683, 2.631, 19.833], ["Al", 11.262, 6.496, 19.521], ["Al", 9.449, 10.429, 19.544], ["Al", 10.325, 15.299, 19.428], ["Al", 3.384, 3.378, 19.782], ["Al", 13.677, 7.477, 19.463], ["Al", 12.013, 11.415, 19.491], ["Al", 12.662, 13.954, 19.468], ["Al", 5.559, 1.959, 19.452], ["Al", 3.954, 5.961, 19.699], ["Al", 14.073, 9.936, 20.082], ["Ca", 9.929, 12.914, 21.774], ["Ca", 2.869, 0.944, 21.853], ["Ca", 13.194, 5.024, 21.877], ["Ca", 11.501, 8.899, 21.825], ["Al", 13.3, 11.829, 21.84], ["Al", 11.661, 15.825, 21.702], ["Al", 4.694, 3.985, 21.91], ["Al", 3.013, 7.955, 21.831], ["Al", 13.887, 14.39, 21.797], ["Al", 6.828, 2.485, 21.827], ["Al", 5.275, 6.533, 21.875], ["Al", 3.746, 10.504, 21.988], ["Al", 16.253, 15.303, 21.857], ["Al", 9.184, 3.432, 21.82], ["Al", 7.658, 7.388, 21.811], ["Al", 6.091, 11.429, 21.758], ["Al", 6.632, 13.981, 21.761], ["Al", 11.339, 1.972, 21.907], ["Al", 9.869, 5.954, 21.733], ["Al", 8.238, 9.927, 21.824], ["Al", 9.346, 1.019, 16.885], ["Al", 8.574, 9.523, 17.002], ["Al", 6.649, 4.979, 16.887], ["Al", 4.184, 6.202, 16.997], ["Ca", 15.041, 9.989, 17.334]]}, "run_times": ["r²SCAN relaxation of a bulk crystal, in our DFT code (2 atoms): 7 s on 8 vCPUs (AMD EPYC).", "r²SCAN relaxation of a bulk crystal, in our DFT code (5 atoms): 29 s on 16 vCPUs (AMD EPYC).", "r²SCAN relaxation of the bulk crystals on their common plane lattice, in our DFT code (5 atoms): 210 s on 16 vCPUs (AMD EPYC).", "search for the stack's forms with the learned potentials PET-MAD-XS and PET-MAD, 2 runs (250 atoms): 2,504 to 2,612 s each on 16 vCPUs (AMD EPYC, Intel Xeon).", "r²SCAN relaxation of the stack, in our DFT code, 8 runs (244 to 250 atoms): 28 to 54 s each on one H100.", "r²SCAN single point of a strained bulk crystal, in our DFT code, 2 runs (2 to 5 atoms): 114 to 688 s each on 16 vCPUs (Intel Xeon).", "r²SCAN single point, in our DFT code, 3 runs (145 to 250 atoms): 73 to 119 s each on one H100.", "r²SCAN relaxation of one of the parted halves, in our DFT code (145 atoms): 172 s on 32 vCPUs (Intel Xeon).", "PBEsol relaxation of a bulk crystal, in our DFT code (2 atoms): 10 s on 8 vCPUs (AMD EPYC).", "PBEsol relaxation of a bulk crystal, in our DFT code (5 atoms): 29 s on 16 vCPUs (AMD EPYC).", "PBEsol single point, in our DFT code, 2 runs (145 to 250 atoms): 38 to 62 s each on one H100.", "RPBE relaxation of a bulk crystal, in our DFT code (2 atoms): 7 s on 8 vCPUs (AMD EPYC).", "RPBE relaxation of a bulk crystal, in our DFT code (5 atoms): 164 s on 16 vCPUs (Intel Xeon).", "RPBE single point, in our DFT code, 2 runs (145 to 250 atoms): 38 to 71 s each on one H100.", "r²SCAN relaxation of one of the parted halves, in our DFT code (100 atoms): 138 s on 16 vCPUs (Intel Xeon).", "r²SCAN single point, in our DFT code (100 atoms): 416 s on 16 vCPUs (Intel Xeon).", "PBEsol single point, in our DFT code (100 atoms): 355 s on 16 vCPUs (Intel Xeon).", "RPBE single point, in our DFT code (100 atoms): 396 s on 16 vCPUs (Intel Xeon).", "PBEsol single point of a strained bulk crystal, in our DFT code, in which at least one calculation stopped for want of memory, 2 runs: 371 to 450 s each on 16 vCPUs (Intel Xeon).", "PBEsol single point of a strained bulk crystal, in our DFT code (5 atoms): 18 s on one H100.", "RPBE single point of a strained bulk crystal, in our DFT code, in which at least one calculation stopped for want of memory, 2 runs: 215 to 424 s each on 16 vCPUs (AMD EPYC, Intel Xeon).", "RPBE single point of a strained bulk crystal, in our DFT code (5 atoms): 21 s on one H100.", "r²SCAN transmission in our DFT code, 2 runs (495 atoms): 743 to 805 s each on one H100.", "PBEsol transmission in our DFT code (495 atoms): 536 s on one H100.", "LAK transmission in our DFT code (495 atoms): 1,107 s on one H100."]}